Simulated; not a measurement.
{"formula": "MnPd8Sn2", "space_group": "Immm", "property": "electric field gradients and quadrupole couplings", "method": {"name": "r²SCAN", "program": "our DFT code", "known_error": "In our tests on 74 crystals, none a known magnet or with a U, 83 quadrupole couplings lay typically 10% from the measured ones, but small ones can be far off, and in four salts with nearly degenerate d orbitals Fe's Mössbauer splittings were mostly 1.6 to 3 times too large."}, "notes": ["The gradients are for atoms at rest. Vzz is the tensor's principal value of largest size. A coupling is the size of eQVzz/h, for the isotope's tabulated quadrupole moment Q (Stone, IAEA, INDC(NDS)-0833, 2021). A site's number counts its element's sites in the structure's order.", "Spin–orbit coupling is left out, which can move the gradients at and beside Sn. In our tests it moved some heavy elements' by next to nothing, and Bi's in Bi₂Se₃ by over half.", "The gradients are those of the magnetic state, whose order, uneven filling of the orbitals or slight distortion can give a site a gradient or an asymmetry that the structure's symmetry forbids. Where it makes a site's atoms differ, the largest is given. An NQR line leaves out the hyperfine field of that order, which would split it.", "The remaining notes are on the crystal's structure and ground state.", "r²SCAN can give a metal moments that are too large, or that the real one lacks, and can choose the wrong order."], "caution": "Some of these results are doubtful; see the notes after them.", "structure": {"cell": {"a": 4.116, "b": 7.259, "c": 12.062}, "sites": [["Mn", "2a", 0, 0, 0], ["Pd", "4h", 0, 0.2148, 0.5], ["Pd", "4j", 0.5, 0, 0.1501], ["Pd", "8l", 0, 0.2648, 0.1603], ["Sn", "4i", 0, 0, 0.319]], "relaxed_in": "r²SCAN", "starting_structure": "a calculated one from the Alexandria database"}, "values": {"sites": {"Mn": {"Vzz_1e21_V_per_m2": -0.48, "asymmetry": 0.9, "Vzz_axis": "along c", "isotope": "55Mn", "quadrupole_coupling_size_MHz": 3.81, "highest_NQR_line_MHz": 1.02}, "Pd1": {"Vzz_1e21_V_per_m2": 2.71, "asymmetry": 0.44, "isotope": "105Pd", "quadrupole_coupling_size_MHz": 43.3, "highest_NQR_line_MHz": 12.5}, "Pd2": {"Vzz_1e21_V_per_m2": -3.64, "asymmetry": 0.06, "isotope": "105Pd", "quadrupole_coupling_size_MHz": 58.2, "highest_NQR_line_MHz": 17.4}, "Pd3": {"Vzz_1e21_V_per_m2": 4.4, "asymmetry": 0.14, "isotope": "105Pd", "quadrupole_coupling_size_MHz": 70.2, "highest_NQR_line_MHz": 21.0}, "Sn": {"Vzz_1e21_V_per_m2": -2.64, "asymmetry": 0.82}}}, "ground_state": {"method": "r²SCAN", "program": "our DFT code", "energy_above_hull_meV_per_atom": 46, "magnetic_order": "antiferromagnetic"}, "notes_on_the_results": {"notes": ["By Löwdin's projections, Mn's d orbitals hold 5.38 electrons, and dxy + dx²−y² − (dxz + dyz)/2 − dz² is 0.00, with z along the axis of Vzz. These counts move charge from anions to cations, so they compare only between sites with like neighbours, and to about 0.03 electron. A positive imbalance makes Vzz more positive, but uneven p orbitals, which aren't counted, often outweigh it.", "The gradient at Pd1, Pd2 and Pd3 is what is left of large parts that cancel. In our repeats of gradients over 0.3 × 10²¹ V/m² that passed our other checks, our DFT code's and VASP's sizes differed by over a quarter at 3 of 36 sites of Pd and 12 of 55 of Pt.", "At Pd1, Pd2, Pd3 and Sn, a coarser mesh of k-points may change the gradient by up to a quarter, or by 0.04 × 10²¹ V/m² where it is small.", "Where the asymmetry is near 1, Vzz's sign and axis say little."]}, "run_times": {"this_property": ["Our DFT code, r²SCAN single point with electric field gradients, 2 runs (22 atoms, spin-polarised): 2.0 min (240 k-points) and 2.5 min (528 k-points) on 16 vCPUs (Intel Xeon).", "Our DFT code, r²SCAN single point (22 atoms, 240 k-points, spin-polarised): 2.3 min on 16 vCPUs (Intel Xeon).", "Together these used 1.8 vCPU-hours."]}}